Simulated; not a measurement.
{"formula": "V6O5F19", "space_group": "P1", "property": "orbital make-up of the electronic states", "method": {"name": "r²SCAN+U+rVV10 (U = 1 eV on V), with Löwdin's projections of the states", "program": "our DFT code", "known_error": "In our tests on eleven compounds of Cr to Ni, VASP's U, which acts on other orbitals than our DFT code's, gave the d states 1 to 9 points more of the valence edge, in one made the lowest empty state another band's, and moved the d states' centre up by up to 0.4 eV and the anion's p down by up to 0.6 in the five where those were compared, while another choice of orbitals often changes a share by 10 to 60% of itself."}, "notes": ["Our DFT code projects the states on free atoms' orbitals, made orthogonal by Löwdin's method, and our own script averages over energy, so counts and shares are approximate.", "A shell's centre is the mean energy of the middle 80% of its filled states, over all its element's atoms, and its marks are the means around their 10% and 90% points. Its count includes its share of the bonds, so a formally empty shell has one too.", "What a shell has below the lowest energy that is counted, as in the 2s bands of N, O and F, is left out, so its count can be short.", "Energies are from the valence-band top, and states are counted down to −12 eV. A shell may have gaps between its marks, so its centre is a mean and needn't be a level. Weight in a distant band can pull a mark far out, and the centre too.", "The U lowers the filled states of the shell that it acts on and raises the empty ones, so these figures depend on its size.", "The shares of the highest filled and the lowest empty state are means over any states that are degenerate with them. Those within 0.3 eV can differ, since a flatter band nearby can outweigh that state.", "The rest of the states lies in shells that aren't named, such as most elements' outer s, or in no orbital, as between the atoms. Most metals' empty p shells aren't projected on, so their neighbours' counts and shares take in part of that weight.", "The remaining notes are on the crystal's structure and ground state.", "In our tests on five chlorides and bromides, the gap in r²SCAN with a U was up to 1.5 eV too narrow. We have tested no fluoride, whose gap may be several eV too narrow.", "r²SCAN+U+rVV10 can choose the wrong magnetic order, or give one to a crystal that really has none.", "A U can give moments to a compound with one d electron that really has none, as it does the metal SrVO₃, and VO₂, whose ions really pair."], "caution": "The crystal's structure or ground state is in some doubt; see the notes after the results.", "values": {"filled_shells": {"V 3d": {"electrons_per_atom": 2.7, "centre_eV": -4.65, "lower_mark_eV": -6.0, "upper_mark_eV": -2.2}, "O 2p": {"electrons_per_atom": 4.5, "centre_eV": -3.34, "lower_mark_eV": -5.4, "upper_mark_eV": -1.8}, "F 2p": {"electrons_per_atom": 5.5, "centre_eV": -3.84, "lower_mark_eV": -5.7, "upper_mark_eV": -2.4}}, "shares_within_0.3_eV_of_the_valence_band_top_percent": {"V 3d": 73, "F 2p": 25, "O 2p": 1, "the rest": 2}, "shares_within_0.3_eV_of_the_conduction_band_bottom_percent": {"V 3d": 77, "F 2p": 19, "O 2p": 2, "the rest": 2}, "shares_of_the_highest_filled_state_percent": {"V 3d": 71, "F 2p": 25, "O 2p": 2, "the rest": 2}, "shares_of_the_lowest_empty_state_percent": {"V 3d": 79, "F 2p": 20, "the rest": 1}}, "structure": {"cell": {"a": 5.505, "b": 5.507, "c": 12.138, "alpha": 76.91, "beta": 89.42, "gamma": 87.35}, "sites": [["V", "1a", 0, 0, 0], ["V", "1a", -0.0109, 0.5646, 0.6659], ["V", "1a", 0.4604, 0.0357, 0.6658], ["V", "1a", 0.458, 0.7139, 0.3335], ["V", "1a", 0.5542, 0.5077, 0.9999], ["V", "1a", 0.9579, 0.2144, 0.3334], ["O", "1a", 0.2624, 0.835, 0.6657], ["O", "1a", 0.2658, 0.5132, 0.3334], ["O", "1a", 0.7529, 0.7093, 0.9997], ["O", "1a", 0.764, 0.0153, 0.3332], ["O", "1a", 0.789, 0.2107, 1.0005], ["F", "1a", 0.0141, 0.9879, 0.8581], ["F", "1a", 0.0253, 0.3268, 0.191], ["F", "1a", 0.0226, 0.6704, 0.5212], ["F", "1a", 0.2524, 0.318, 0.6646], ["F", "1a", 0.251, 0.9956, 0.3352], ["F", "1a", 0.2731, 0.6791, -0.0008], ["F", "1a", 0.2622, 0.1664, 0], ["F", "1a", 0.5229, 0.4927, 0.8591], ["F", "1a", 0.519, 0.1609, 0.5239], ["F", "1a", 0.5183, 0.8332, 0.1909], ["F", "1a", 0.5144, 0.0222, 0.8077], ["F", "1a", 0.5213, 0.3542, 0.1409], ["F", "1a", 0.5241, 0.6855, 0.476], ["F", "1a", 0.7643, 0.3413, 0.6663], ["F", "1a", 0.7526, 0.4992, 0.3315], ["F", "1a", 0.7456, 0.8288, 0.6673], ["F", "1a", 1.0159, 0.8438, 0.1416], ["F", "1a", 1.027, 0.5218, 0.8105], ["F", "1a", 1.0194, 0.1904, 0.476]], "relaxed_in": "r²SCAN+U+rVV10 (U = 1 eV on V)", "starting_structure": "a calculated one from the Materials Project"}, "ground_state": {"method": "r²SCAN+U+rVV10", "program": "our DFT code", "energy_above_hull_meV_per_atom": 19, "magnetic_order": "antiferromagnetic"}, "notes_on_the_results": {"notes": ["The remaining notes are on the crystal's structure and ground state.", "The crystal's relaxation moved far from the starting structure.", "The electrons with a U may settle in several states, and this is the lowest that a search found in this cell."]}, "run_times": {"this_property": ["Our DFT code, r²SCAN+U+rVV10 single point with density of states (60 atoms, 48 k-points, 280-point k-mesh for the density of states, spin-polarised): 43 min on 16 vCPUs (Intel Xeon)."]}}